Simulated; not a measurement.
{"formula": "HfRh6Ge4", "space_group": "P-6m2", "property": "relaxed structure and formation energy", "method": {"name": "r²SCAN", "program": "dft", "known_error": "On alloys and other crystals with few anions or none in our tests, it missed measured formation enthalpies by 0.05 eV per atom and volumes by 1.5% on average. Its competing phases and elements may have used any of our builds. Put on one zero, their energies agreed within 0.13 meV per atom in nine of ten, but about one magnetic run in fifty ended in another state."}, "notes": ["A learned potential took the relaxation's first steps, and DFT finished it. No distortion of lower symmetry was looked for, except any that an order of spins or orbitals brings, so the crystal may be unstable against one.", "The values with spin–orbit coupling rest on a further run, with no atom moved. All the others leave it out.", "The hull is built from a list of measured and predicted phases of these elements, in the same method. Most of those were relaxed by a learned potential and then loosely by DFT, which in a few left the potential's cell as it was.", "In our tests the cohesive energies of 22 transition metals missed by 0.4 eV per atom on average, and a compound carries its elements' errors in proportion.", "The states at the Fermi level are averaged over about 0.1 eV.", "A label such as Rh1 counts that element's sites, in the structure's order.", "The formation energy is relative to hcp Hf, fcc Rh and diamond Ge.", "Our list of phases has no other structure of this formula, so none was compared."], "values": {"formation_energy_eV_per_atom": -0.64, "energy_above_hull_meV_per_atom": 60, "cohesive_energy_eV_per_atom": 5.6, "band_gap_eV": 0.0, "states_at_fermi_level_per_eV_per_atom": 0.37, "unenhanced_sommerfeld_coefficient_mJ_per_K2_per_mol_of_atoms": 0.87, "density_g_per_cm3": 10.94, "volume_Å3_per_atom": 14.99, "magnetic_order": "none", "formation_energy_with_spin_orbit_eV_per_atom": -0.636, "band_gap_with_spin_orbit_eV": 0.0, "states_at_fermi_level_with_spin_orbit_per_eV_per_atom": 0.37, "dimensions_of_bonding": 3, "is_polar": false, "nearest_neighbours_Å": {"Rh–Ge": 2.41, "Hf–Rh": 3.03}, "neighbours": {"Hf": "6 Rh at 3.03 Å, 6 Ge at 3.05 Å and 2 Hf at 3.70 Å [6 more Rh at 3.61 Å]", "Rh1": "5 Ge (1 at 2.49 and 4 at 2.50 Å) and 6 Rh (2 at 2.87 and 4 at 2.88 Å)", "Rh2": "4 Ge (2 at 2.41 and 2 at 2.54 Å), 6 Rh (4 at 2.88 and 2 at 3.02 Å) and 2 Hf at 3.03 Å [distorted cuboctahedron]", "Ge1": "9 Rh (3 at 2.49 and 6 at 2.54 Å) [tricapped trigonal prism]", "Ge2": "6 Rh (2 at 2.41 and 4 at 2.50 Å), 2 Ge at 2.98 Å and 2 Hf at 3.05 Å"}, "lowest_mixture_of_other_formulas": [{"formula": "RhGe", "space_group": "Pnma", "share_of_atoms": 0.636, "formation_energy_eV_per_atom": -0.558, "structure_is_from": "the Materials Project"}, {"formula": "Hf2Rh5Ge", "space_group": "Pbam", "share_of_atoms": 0.364, "formation_energy_eV_per_atom": -0.948, "structure_is_from": "Alexandria"}], "energy_above_that_mixture_meV_per_atom": 60}, "structure": {"cell": {"a": 7.177, "c": 3.697}, "sites": [["Hf", "1a", 0, 0, 0], ["Rh", "3j", 0.5334, 0.4666, 0], ["Rh", "3k", 0.1929, 0.8071, 0.5], ["Ge", "1c", "1/3", "2/3", 0], ["Ge", "3k", 0.8051, 0.1949, 0.5]], "relaxed_in": "r²SCAN", "before_relaxation": {"source": "a calculated one, made by putting other elements into a structure from the Materials Project or the Crystallography Open Database and relaxing it with the learned potential PET-OMat", "space_group": "P-6m2", "cell": {"a": 7.224, "c": 3.734}, "sites": [["Hf", "1a", 0, 0, 0], ["Rh", "3j", 0.5328, 0.4672, 0], ["Rh", "3k", 0.192, 0.808, 0.5], ["Ge", "1c", "1/3", "2/3", 0], ["Ge", "3k", 0.8045, 0.1955, 0.5]]}}, "notes_on_the_results": {"notes": ["No lower state came from starting with parallel spins."]}, "run_times": {"relaxation_and_ground_state": ["The learned potential PET-MAD, first guess at the structure, which DFT may not use (11 atoms): 10 s on 4 vCPUs (AMD EPYC).", "r²SCAN single point, 5 runs (11 atoms): from 13 s (250 k-points, light settings) to 29 s (637 k-points) on 4 vCPUs, summing to 1.9 min.", "r²SCAN relaxation (11 atoms, 270 k-points, 5 steps): 28 s on 4 vCPUs (Intel Xeon).", "r²SCAN single point with band energies (11 atoms, 396 k-points, bands at 132 k-points): 14 s on 16 vCPUs (AMD EPYC).", "r²SCAN single point with density of states (11 atoms, 128 k-points, 1,024-point k-mesh for the density of states): 23 s on 4 vCPUs (AMD EPYC).", "r²SCAN+SOC single point with density of states (11 atoms, 128 k-points, 1,024-point k-mesh for the density of states): 32 s on 16 vCPUs (AMD EPYC).", "Together these used 24 vCPU-minutes."]}}